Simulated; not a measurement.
{"formula": "Pd3SnO6", "space_group": "Cmmm", "property": "electric field gradients and quadrupole couplings", "method": {"name": "r²SCAN", "program": "dft", "known_error": "In our tests on 74 crystals, none a known magnet or with a U, 83 quadrupole couplings lay typically 10% from the measured ones, but small ones can be far off, and in four salts with nearly degenerate d orbitals Fe's Mössbauer splittings were mostly 1.6 to 3 times too large."}, "notes": ["The gradients are for atoms at rest. Vzz is the tensor's principal value of largest size. A coupling is the size of eQVzz/h, for the isotope's tabulated quadrupole moment Q (Stone, IAEA, INDC(NDS)-0833, 2021). A site's number counts its element's sites in the structure's order.", "Spin–orbit coupling is left out, which can move the gradients at and beside Sn. In our tests it moved some heavy elements' by next to nothing, and Bi's in Bi₂Se₃ by over half.", "The gradients are those of the magnetic state, whose order, uneven filling of the orbitals or slight distortion can give a site a gradient or an asymmetry that the structure's symmetry forbids. Where it makes a site's atoms differ, the largest is given. An NQR line leaves out the hyperfine field of that order, which would split it.", "The remaining notes are on the crystal's structure and ground state.", "Without a U, r²SCAN can turn an insulating oxide or halide with moments into a metal.", "r²SCAN can give a metal moments that are too large, or that the real one lacks, and can choose the wrong order."], "caution": "Some of these results are doubtful; see the notes after them.", "structure": {"cell": {"a": 6.995, "b": 10.01, "c": 3.34}, "sites": [["Pd", "2a", 0, 0, 0], ["Pd", "4f", 0.25, 0.25, 0.5], ["Sn", "2b", 0.5, 0, 0], ["O", "4j", 0, 0.3648, 0.5], ["O", "8p", 0.2162, 0.1258, 0]], "relaxed_in": "r²SCAN", "starting_structure": "a calculated one from the Alexandria database"}, "values": {"sites": {"Pd1": {"Vzz_1e21_V_per_m2": null}, "Pd2": {"Vzz_1e21_V_per_m2": null}, "Sn": {"Vzz_1e21_V_per_m2": 7.34, "asymmetry": 0.65}, "O1": {"Vzz_1e21_V_per_m2": -2.59, "asymmetry": 0.04, "Vzz_axis": "along c", "isotope": "17O", "quadrupole_coupling_size_MHz": 1.6, "highest_NQR_line_MHz": 0.48}, "O2": {"Vzz_1e21_V_per_m2": -5.07, "asymmetry": 0.82, "Vzz_axis": "at 83° to its shortest bond (to Pd)", "isotope": "17O", "quadrupole_coupling_size_MHz": 3.14, "highest_NQR_line_MHz": 0.855}}}, "ground_state": {"method": "r²SCAN", "program": "dft", "energy_above_hull_meV_per_atom": 114, "magnetic_order": "antiferromagnetic"}, "notes_on_the_results": {"notes": ["In 10²¹ V/m², Vzz comes out as −5.69 (asymmetry 0.78) at Pd1 and −2.34 (asymmetry 0.38) at Pd2. That isn't given as a value, since it's what is left of large parts that cancel, on which our codes have disagreed.", "By Löwdin's projections, O1's p orbital along the axis of Vzz holds 1.67 electrons, and the two across it 1.63 each on average; O2's p orbital along the axis of Vzz holds 1.70 electrons, and the two across it 1.59 each on average. These counts move charge from anions to cations, so they compare only between sites with like neighbours, and to about 0.03 electron. In our tests an imbalance of under 0.2 electron followed the gradient poorly.", "At Sn, a coarser mesh of k-points may change the gradient by up to a quarter, or by 0.04 × 10²¹ V/m² where it is small.", "Where the asymmetry is near 1, Vzz's sign and axis say little."]}, "run_times": {"this_property": ["r²SCAN single point with electric field gradients, 2 runs (20 atoms, spin-polarised): 40 s (384 k-points) and 83 s (840 k-points) on 16 vCPUs (AMD EPYC).", "r²SCAN single point (20 atoms, 384 k-points, spin-polarised): 73 s on 16 vCPUs (AMD EPYC).", "Together these used 52 vCPU-minutes."]}}